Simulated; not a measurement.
{"fragment": "Co(acac)3", "formula": "CoC15H21O6", "covered_by": "Si*, 6 in the cell, or 4.0 a nm²", "abbreviations": {"acac": "acetylacetonate, C5H7O2"}, "face": "CoSi₂(111)", "about": "Part of a network of reactions for the thermal atomic layer deposition of CoSi2 on itself. The slab was cut from the crystal at rev-vdW-DF2's lattice (a = 5.349 Å), and is 10.7 Å thick, with its lowest 50% of atoms held and Si outermost. In rev-vdW-DF2 it had the lowest surface energy of 18 endings of 9 low-index faces that aren't polar, each in its smallest cell, at chemical potentials midway between those of the film's equilibria with its two neighbouring solids. In rev-vdW-DF2's tests of this slab with Cl, CO and an adatom, a finer k-mesh than the energies' moved an energy of adsorption by up to 0.02 eV (1.6%), a wider cell (where the site was the same) by 0.01 eV (1.2%), and more held layers by 0.09 eV (7.5%), where the percentages are of those energies' mean size.", "method": "Plane-wave PAW DFT in our DFT code. rev-vdW-DF2 made the structures and vibrations, from starts that learned potentials proposed, and r²SCAN+rVV10, optB88-vdW and RPBE are single points on those structures. optB88-vdW is close kin to rev-vdW-DF2, so their agreement shows little. RPBE has no dispersion, so it binds large fragments too weakly, to the slab and to each other. A star marks what is adsorbed. Energies are electronic, with no zero-point energy unless they say so. PET-MAD ran with D3 dispersion. The slab is Co48Si96, with its lowest 72 atoms held, in a cell of 1.49 nm² by 32.5 Å, with a dipole correction. Its k-mesh is 2×2 shifted for structures and 3×3 shifted for energies, which are extrapolated from a Gaussian smearing of 0.2 eV. Each energy had a search for lower electronic states. rev-vdW-DF2's also tested for a magnet, and the other methods have spin only where it found one. In a bond or a structure the slab's atoms are marked (s) and the layer's (l), and z is from the slab's highest atom under the layer alone. Atoms count as bonded within 1.22 times the sum of their covalent radii plus 0.1 Å, and hollows of different stacking aren't told apart. Wavenumbers are with the slab held still, so by the reduced mass the stretch of a bond to one of its atoms is too low, by up to about half where that atom is much the lighter. The layer is held still too, so the stretch of a heavy atom's bond to one of its light atoms can be several times too low. The layer serves as the surface. Its atoms stay near their places in the lowest arrangement found in which all touch the slab, and none of the slab's moves by over about 1.8 Å. Each energy is taken against that layer alone. Whatever the equation names is added to the whole layer. Whether such a layer would form, or last at a process's temperature, isn't tested here.", "the_layer_alone_in_rev-vdW-DF2": {"copies_by_their_bonds": {"Si to 1 Co and 2 Si": 6}, "contacts_of_bonding_length_between_copies": {"Si–Si": 6}}, "known_errors": ["Against 9 binding energies of H, O and small molecules on Ru, Rh and Ir, derived from measurements, the mean absolute error was 0.33 eV (29% of the mean size) in rev-vdW-DF2, 0.49 (43%) in r²SCAN+rVV10, 0.33 (29%) in optB88-vdW and 0.29 (25%) in RPBE. In rev-vdW-DF2, all of them were too strong. RPBE's error is mostly that of NH₃ and two alkanes, which it binds too weakly or not at all. In rev-vdW-DF2, 7 differences between them of over 0.2 eV (0.61 on average) were 25% off, and 100% had the right sign. So rev-vdW-DF2 missed our pass mark (0.2 eV and 25%, with differences under 50% off and 85% right in sign). Trends between faces are barely tested. No measured case had a halogen, a precursor or a large ligand, or was on Mo or a compound.", "In all 26 whole reactions that were checked against tabulated enthalpies (of metal halides, carbonyls and RuO₄), all four methods put the way from the gaseous precursor to the film too far uphill, by a mean 1.6 to 1.9 eV a molecule (47% to 57% of the mean size). Their spread doesn't show this error, and how it's shared among the steps is unknown.", "That check is of clean faces. Among spectators only two values were checked, water's binding among O on Ru and CO's barrier to burning among O on Rh (with 0.44 of a layer, against the measured 0.5), and the mean absolute error was 0.18 eV (20% of the mean size) in rev-vdW-DF2, 0.33 (37%) in r²SCAN+rVV10, 0.18 (21%) in optB88-vdW and 0.27 (30%) in RPBE. These are too few for a pass.", "A lower arrangement may exist. A fragment that is no step's reactant has seldom had such a start.", "Of 161 random states and tops on covered faces, a search twice as long from another seed found one lower by over 0.1 eV for 29 (18%), by 1.12 eV at most, and only a higher one for 25. It found one for 1 of the 2 that had none.", "In 14 random cases with no spin in the narrower cells, VASP's r²SCAN+rVV10 gave the saddles' heights over their two ends within 0.008 eV of this program's on average (1.0% of their mean size), and 0.04 eV at worst."], "search": "The learned potential PET-MAD relaxed 112 starts, and then 96 changes to the lowest. The starts brought the free molecule down onto the layer, so a lower form may lie behind a barrier. Another learned potential relaxed the lowest again, with more starts. DFT relaxed 4 of the proposed structures.", "reaction": "Co(acac)3(g) → Co(acac)3*", "its_energy_eV": {"covered": {"rev-vdW-DF2": -1.24, "r²SCAN+rVV10": -1.53, "optB88-vdW": -1.58, "RPBE": 0.53, "range": "2.11 eV, 173% of their mean size (0.34 eV without RPBE)", "signs": "differ, but only by RPBE's"}, "clean": {"rev-vdW-DF2": -0.93, "r²SCAN+rVV10": -1.28, "optB88-vdW": -1.08, "RPBE": 1.53}}, "rise_from_the_clean_face_eV": {"rev-vdW-DF2": -0.31, "r²SCAN+rVV10": -0.26, "optB88-vdW": -0.5, "RPBE": -1.01, "range": "0.75 eV, 144% of their mean size (0.24 eV without RPBE)", "signs": "agree"}, "in_rev-vdW-DF2": {"bonded": "O to 1 Si (×2)", "bonded_on_the_clean_face": "C to 1 Si; C to 1 Co; O to 1 Si", "bonds_to_the_slab_Å": {"O15–Si(l)": [1.81], "O43–Si(l)": [1.79]}, "own_bonds_Å": {"C2–C6": 1.51, "Co1–O7": 1.95, "C6–O7": 1.26, "C6–C8": 1.43, "C8–C10": 1.37, "C10–C11": 1.49, "Co1–O15": 2.18, "C10–O15": 1.35, "C16–C20": 1.51, "Co1–O21": 1.95, "C20–O21": 1.27, "C20–C22": 1.41, "C22–C24": 1.4, "C24–C25": 1.5, "Co1–O29": 1.85, "C24–O29": 1.29, "C30–C34": 1.5, "Co1–O35": 1.88, "C34–O35": 1.27, "C34–C36": 1.44, "C36–C38": 1.36, "C38–C39": 1.49, "Co1–O43": 2.06, "C38–O43": 1.36}, "bader_charge_e": -0.84, "bader_charges_e": {"Co1": 1.29, "C2": 0.01, "C6": 0.84, "O7": -1.08, "C8": -0.02, "C10": 0.57, "C11": -0.01, "O15": -1.3, "C16": 0.02, "C20": 0.77, "O21": -1.09, "C22": -0.06, "C24": 0.72, "C25": 0.02, "O29": -1.09, "C30": 0.0, "C34": 0.81, "O35": -1.07, "C36": -0.01, "C38": 0.54, "C39": 0.02, "O43": -1.31}, "work_function_eV": {"the_layer_alone": 4.69, "with_it": 3.55}, "moment_of_the_cell_μB": 0.84, "structure_Å": "Co1 0.00 0.00 4.85; C2 2.96 -0.91 7.75; H3 2.27 -0.64 8.55; H4 3.39 -1.91 7.95; H5 3.79 -0.19 7.74; C6 2.25 -0.89 6.42; O7 1.08 -0.44 6.41; C8 2.97 -1.38 5.28; H9 3.99 -1.71 5.48; C10 2.56 -1.52 3.98; C11 3.48 -2.11 2.97; H12 3.64 -1.41 2.13; H13 3.04 -3.02 2.52; H14 4.45 -2.37 3.41; O15 1.33 -1.16 3.56; C16 -2.97 1.57 7.41; H17 -2.34 1.88 8.25; H18 -3.90 1.14 7.80; H19 -3.20 2.48 6.83; C20 -2.20 0.60 6.55; O21 -1.14 1.07 6.02; C22 -2.69 -0.71 6.38; H23 -3.62 -0.98 6.88; C24 -2.06 -1.71 5.62; C25 -2.67 -3.08 5.51; H26 -2.92 -3.29 4.45; H27 -1.94 -3.84 5.82; H28 -3.59 -3.18 6.11; O29 -0.95 -1.58 4.98; C30 1.87 3.54 3.64; H31 2.67 3.44 4.39; H32 2.31 3.34 2.65; H33 1.48 4.57 3.61; C34 0.78 2.54 3.90; O35 1.11 1.48 4.50; C36 -0.56 2.85 3.47; H37 -0.80 3.89 3.29; C38 -1.56 1.93 3.30; C39 -2.98 2.28 3.08; H40 -3.12 3.36 2.93; H41 -3.56 1.96 3.97; H42 -3.41 1.75 2.22; O43 -1.29 0.60 3.36; Si(l) 0.61 -1.65 1.98; Si(l) -1.47 -0.45 1.92"}, "run_times": ["a search for a fragment's layers with the learned potential PET-MAD (179 atoms): 16,302 s on 16 vCPUs (Intel Xeon).", "anneals by molecular dynamics, and relaxations with a learned potential, and not DFT (150 atoms): 169 s on one shared H100.", "relaxations with a learned potential, and not DFT, 2 runs (150 to 193 atoms): 1 to 73 s each on one shared H100.", "rev-vdW-DF2 relaxation of a slab in our DFT code, 8 runs (150 to 193 atoms): 124 to 2,346 s each on 16 vCPUs (AMD EPYC, Intel Xeon).", "rev-vdW-DF2 single point on a slab in our DFT code, with a search for lower electronic states, 3 runs (150 atoms): 105 to 808 s each on 16 vCPUs (AMD EPYC, Intel Xeon).", "a search for a fragment's poses with the learned potential PET-MAD (193 atoms): 4,182 s on 16 vCPUs (AMD EPYC).", "r²SCAN+rVV10 single point on a slab in our DFT code, with a search for lower electronic states (150 atoms): 450 s on 16 vCPUs (AMD EPYC).", "optB88-vdW single point on a slab in our DFT code, with a search for lower electronic states (150 atoms): 130 s on 16 vCPUs (AMD EPYC).", "RPBE single point on a slab in our DFT code, with a search for lower electronic states (150 atoms): 236 s on 16 vCPUs (Intel Xeon).", "rev-vdW-DF2 single point on a slab in our DFT code, with a search for lower electronic states (193 atoms): 892 s on 32 vCPUs (Intel Xeon).", "rev-vdW-DF2 force constants of an adsorbate by finite differences in our DFT code, 8 runs (193 atoms): 1,594 to 7,283 s each on 16 vCPUs (AMD EPYC, Intel Xeon).", "r²SCAN+rVV10 single point on a slab in our DFT code, with a search for lower electronic states (193 atoms): 6,070 s on 32 vCPUs (Intel Xeon).", "optB88-vdW single point on a slab in our DFT code, with a search for lower electronic states (193 atoms): 960 s on 32 vCPUs (Intel Xeon).", "RPBE single point on a slab in our DFT code, with a search for lower electronic states (193 atoms): 431 s on 32 vCPUs (Intel Xeon)."]}